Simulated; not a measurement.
{"film": "amorphous Ga–Zn oxide (Ga:Zn = 1:2)", "defect": "one or two trapped holes", "series": "Trapped holes in amorphous Ga–Zn oxide (Ga:Zn = 1:2), from site to site", "method": "Plane-wave PAW DFT in our DFT code, at the one k-point (¼, ¼, ¼) and at the film's own fixed lattice. r²SCAN found the structures, with the middle of a smooth cutoff at 330 eV in the searches and then at 540 eV. HSE06, DD-PBE0 and HISS are single points at those structures, at 510 eV. DD-PBE0 has 1/ε∞ = 0.302 of exact exchange, by the film's calculated ε∞, and HISS is a double range-separated hybrid. An even number of electrons was relaxed without spin, and then tested for a lower magnetic state in r²SCAN, but not in the hybrids. \"HSE06, relaxed\" is no single point, but has each structure converged again in HSE06. At each charge DFT relaxed starting structures about the site. Where a first round of those gave a form of the wanted sort, with an even number of electrons, a learned potential proposed more. The lowest form of that sort was taken, which needn't be the lowest in the cell. Where hops were searched, it then settled, step by step, into any lower minimum that it reaches with its charge kept, either over less than 0.2 eV or, if that minimum is no hop away, by a way no higher than its lowest hop. The film wasn't annealed about it. No atom comes or goes, and charge 0 is the perfect film. At +2 two O are bonded, as a peroxide. The first starts lay within about 3.5 Å of the chosen O, and were followed wherever they relaxed to. At +1 one hole is trapped, within 4.2 Å of the chosen O, and may lie on other atoms. A single hole counts as trapped if two atoms have at least 0.45 of its spin in r²SCAN, by Hirshfeld's moments. r²SCAN tends to spread a hole, and to distort the film too little about it. It may find none where a hybrid would, and the hybrids' single points may bind one too weakly. That, or a missed form, would make the correlation energy U too low. So a hole was also relaxed in HSE06 directly, with the metals pushed back from one O near the defect, and the spin set there. It began from r²SCAN's lowest minimum, or from the form with no hole, and r²SCAN's starts may include its result. In \"HSE06, relaxed\", levels and comparisons between sites take the lower of the two forms, unless that hole went over 4.2 Å away. Where it's over 0.1 eV the lower, those comparisons leave out the other methods' values that involve this charge, as a film's means always do. They leave out those values in every method where HSE06's hole didn't stay at the defect, and r²SCAN's lies over 0.2 eV above one that spread or went elsewhere. A formation energy has the Fermi level at the same method's conduction edge and has Kumagai and Oba's correction for a charge's images. A level (q/q′) is the Fermi level at which those charges' lowest forms tie. Unless they say otherwise, levels are counted from the same method's conduction edge in the perfect cell, with its atoms at rest, so a positive one is in the band. The valence edge is that cell's highest filled level, and a level under it means that the holes would rather be in the band. Two charges' forms may lie at different places, and what is calculated from both then includes the energy of that move. The edges are from a 2×2×2 mesh through Γ. Electrons that spread over more than a quarter of the atoms are the band's, and give no value. Atoms' charges and spins, lengths and harmonic wavenumbers are r²SCAN's, the last with all but the defect's own atoms held. A free energy adds the ideal gases, those atoms' modes and an O₂'s spin states, less the chosen O's three modes for each O of the film that those atoms include or replace, and no other change in the film's vibrations or edges. To see whether the glass itself had relaxed, each of r²SCAN's forms was undone and relaxed, which can miss a gain. A form one hop away wasn't, and may include one. It's the end of a hop that was recorded, and others may end lower. In, Ga and Zn count as bonded to O, F or N within 2.65, 2.35 and 2.5 Å, and to Cl within 0.35 more. Two anions are bonded within 2.1 Å, or 2.3 with Cl. A metal's count of O leaves out an added O₂. Its bond to O is broken or made if it passes that length by 0.15 Å on both sides. Coordinates are in Å from the middle of the defect's anions, or from the O that has most of a lone hole, as are a form's distances to the chosen site and to other forms. The film's change leaves out any atom that is added or taken out, with its bonds.", "film's_making": "The film is modelled by 7 cubic, periodic and stoichiometric cells of 156 atoms, with no surface and no hydrogen of their own. A learned potential cooled each from a melt, at 30 K/ps from 1,900 to 700 K, at no pressure. Most compositions were cooled more slowly, but those like this one then tend to crystallise. 1 more of this film's cells was dropped for beginning to crystallise. r²SCAN relaxed the cells to zero pressure, though a cube keeps a shear stress of about 1 GPa, and aged them: it put a vacancy (neutral, and +2) or a proton at each O, or a hydride beside each metal atom, relaxed, undid that and relaxed again, and kept any form that was over 0.04 eV lower with no O–O or metal–metal bond. A wider search can still find lower ones. A sputtered or ALD film isn't made so, and its structure may differ.", "known_errors": "At 30 sites of ten such defects in three compositions, r²SCAN's search was repeated with up to twice the starts and other random shakes. Of their 55 forms, 51 kept their energy within 0.05 eV. The other four differed by 0.3 to 0.5 eV (20 to 35% of r²SCAN's mean gap), two each way, so a search can miss a lower form. In cells four times as large, relaxed again in r²SCAN at the lower cutoff and with no new search, 55 formation energies moved by 0.13 eV, and 39 levels by 0.12 (root mean squares; both about 9% of that gap). Those of charged added O, of two holes and of two trapped electrons moved by up to 0.5. One lone hole spread further there. At the same structures, 16 r²SCAN levels differed in VASP by 0.04 eV, and 47 formation energies by 0.08 (root mean squares; 3 and 6% of that gap). From each method's conduction edge, 27 two-electron levels of added O, and of N, F or Cl in an O's place, lay on average 0.60 eV higher in r²SCAN than in the RPA with G₀W₀'s edge, and 0.42 higher in HSE06 (20 and 14% of G₀W₀'s gap). DD-PBE0's and HISS's differed from the RPA's by 2 and 4% of it (root mean squares).", "lab_check": "No energy or level of this defect in an amorphous film was compared with a measurement, so those and their trends with composition are unchecked. We found no sound measured energy of a peroxide of In, Ga or Zn. In crystals, the enthalpies of making Li₂O₂, SrO₂ and BaO₂ from their metals' oxides and O₂ were compared with measured ones, at 298 K and with r²SCAN's harmonic modes. HSE06's were too high by 0.29 eV for each added O (a root mean square; 49% of their size), which misses our bar of 0.2 eV, DD-PBE0's by 49%, HISS's by 41% and r²SCAN's by 27%. HSE06's changes between metals were off by 17% of the measured changes, within our bar of 50%. In crystalline β-Ga₂O₃ a spin resonance is put down to a hole that traps itself on one O, though that is disputed. r²SCAN's search found none there, which is a miss. HSE06's direct relaxation was added after that, and so doesn't count, but traps one, with its level 0.14 eV (3% of the gap) over the valence edge. HSE06's gap of amorphous InGaZnO₄ is 21% under measured ones, and DD-PBE0's and HISS's are 8 to 9% over.", "cell": {"atoms": "Ga24 Zn48 O84", "side_Å": 12.62, "film's_density_g/cm³": 5.14}, "site": "cell 7, site 98, an O that was chosen for having the largest share of its cell's highest filled level in r²SCAN, though its defect then led to a lower form of the cell", "that_O_in_the_perfect_film": {"its_metals_(and_how_many_O_each_has)": "Ga at 1.86 Å (4 O), Ga at 1.86 Å (4 O), Zn at 2.00 Å (4 O)", "Bader_charge_e": -1.33, "electron's_potential_energy_over_the_mean_at_O_eV": -0.36}, "cell's_gap_eV": {"r²SCAN": 1.35, "HSE06": 2.55, "DD-PBE0": 3.76, "HISS": 3.4, "HSE06, relaxed": 2.59}, "calculated_static_permittivity_in_the_correction": 10.6, "charges": [{"charge": "+2", "starting_structures": "49, of which 17 shared their charge with a band, or had no bond to hold it", "it_is": "a peroxide ion", "bonds": ["O–O at 1.501 Å"], "its_anions": [{"atom": "O", "its_metals_(and_how_many_O_each_has)": "Zn at 1.90 Å (4 O), Zn at 2.43 Å (5 O)", "Bader_charge_e": -0.61}, {"atom": "O", "its_metals_(and_how_many_O_each_has)": "Ga at 1.85 Å (4 O), Zn at 2.00 Å (5 O)", "Bader_charge_e": -0.74}], "from_the_chosen_site_Å": 3.4, "film's_change": {"furthest_move": "O by 3.11 Å", "move_over_0.5_Å": "5 O and 2 Zn", "bonds_broken": "3 Ga–O and 4 Zn–O", "bonds_made": "1 Ga–O and 2 Zn–O"}, "its_own_atoms'_wavenumbers_cm⁻¹": [852, 542, 442, 357, 199, 107], "of_which_the_images'_correction_in_r²SCAN_eV": 0.39}, {"charge": "+1", "starting_structures": "13, of which 12 spread the hole over many atoms", "atoms_with_at_least_0.1_of_the_hole's_spin": [{"atom": "O", "its_metals_(and_how_many_O_each_has)": "Zn at 1.84 Å (3 O), Zn at 1.96 Å (4 O)", "Bader_charge_e": -0.81, "spin": 0.75}, {"atom": "O", "its_metals_(and_how_many_O_each_has)": "Ga at 1.78 Å (4 O), Zn at 1.97 Å (4 O), Zn at 2.05 Å (4 O)", "Bader_charge_e": -1.22, "spin": 0.13, "from_the_first_Å": 2.54}], "from_the_chosen_site_Å": 3.09, "film's_change": {"furthest_move": "O by 2.99 Å", "move_over_0.5_Å": "5 O and 5 Zn", "bonds_broken": "3 Ga–O and 8 Zn–O", "bonds_made": "1 Ga–O and 5 Zn–O"}, "atoms_within_3.5_Å_xyz": "O 0.00 0.00 0.00; Zn -0.20 -1.52 -1.02; Zn 1.05 1.63 0.32; O 2.46 0.47 -0.42; O -1.66 1.66 1.46; O 1.30 1.51 2.36; Zn -2.80 0.07 1.44; O -2.12 -1.74 1.72; O -1.99 -2.37 -1.15; O 1.05 -2.15 -2.29; O 1.01 -1.70 2.71; Ga 2.60 0.62 -2.19", "of_which_the_images'_correction_in_r²SCAN_eV": 0.06, "the_hole_as_it_relaxed_in_HSE06_directly,_with_that_method's_lengths_and_spins": {"atoms_with_at_least_0.1_of_the_hole's_spin": [{"atom": "O", "its_metals_(and_how_many_O_each_has)": "Ga at 1.91 Å (5 O), Zn at 1.92 Å (4 O), Zn at 2.12 Å (4 O)", "spin": 0.44}, {"atom": "O", "its_metals_(and_how_many_O_each_has)": "Ga at 1.94 Å (5 O), Zn at 2.01 Å (5 O), Zn at 2.01 Å (4 O)", "spin": 0.43, "from_the_first_Å": 2.37}], "from_the_chosen_site_Å": 7.34, "from_the_other_charges'_forms_Å": {"+2": 6.6}, "film's_change": {"furthest_move": "Zn by 0.43 Å", "bonds_broken": "1 Ga–O and 1 Zn–O"}, "notes": ["Here the hole went to an O 7.3 Å from the chosen one, so this form isn't counted in the levels."]}}], "between_the_charges'_forms_in_r²SCAN_Å": {"+2 and +1": 1.3}, "notes": ["Adding this defect and undoing it lowered the cell by 1.35 eV in r²SCAN, so the search began again from the lower cell, in which the chosen O may have moved, and all values are counted from that.", "At charge +2, a lower form was kept from the search before that. Its film's change may include the difference between the two cells.", "At charge +1, the film doesn't go back once the defect is undone, but in r²SCAN stays 0.88 eV over where it began.", "In r²SCAN the level (+2/0) is under the valence edge, so that charge's holes would rather be in the band."], "note_on_the_runs": "A run of rough relaxations has up to four, with the time of all and the steps of the longest.", "run_times": ["rough r²SCAN relaxations of a search, in our DFT code, 96 runs (156 atoms): 56 to 2,373 s each on 4 vCPUs (AMD EPYC, Intel Xeon).", "relaxations with a learned potential, and not DFT, 4 runs (156 atoms): 3 to 6 s each on one shared H100.", "r²SCAN relaxation and single point, in our DFT code, 7 runs (156 atoms): 220 to 485 s each on 8 vCPUs (AMD EPYC, Intel Xeon).", "single points in HSE06, DD-PBE0, HISS, with the search for lower states, in our DFT code, 3 runs (156 atoms): 36 to 109 s each on one H100.", "HSE06 relaxation and single point, in our DFT code, 5 runs (156 atoms): 21 to 74 s each on one H100.", "r²SCAN force constants by finite differences, in our DFT code, 2 runs (156 atoms): 281 to 464 s each on 8 vCPUs (AMD EPYC, Intel Xeon).", "r²SCAN relaxation and single point, in our DFT code (156 atoms): 10 s on one H200.", "rough r²SCAN relaxations of a search, in our DFT code (156 atoms): 7 s on one H200.", "single points in r²SCAN, HSE06, DD-PBE0, HISS, with the search for lower states, in our DFT code (156 atoms): 113 s on one H100.", "single points in HSE06, with the search for lower states, in our DFT code (156 atoms): 41 s on one H100."]}